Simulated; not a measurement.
{"formula": "CaPd", "space_group": "Pm-3m", "property": "orbital make-up of the electronic states", "method": {"name": "r²SCAN, with Löwdin's projections of the states", "program": "our DFT code", "known_error": "In our tests on 61 crystals, our DFT code and VASP agreed within 0.05 eV on a centre and 1 point on a share nine times in ten, but another choice of orbitals often changes a share by 10 to 60% of itself, and typically moves a centre by 0.1 eV, or by 0.3 for an early metal's d and 0.7 for a metal's p."}, "notes": ["Our DFT code projects the states on free atoms' orbitals, made orthogonal by Löwdin's method, and our own script averages over energy, so counts and shares are approximate.", "A shell's centre is the mean energy of the middle 80% of its filled states, over all its element's atoms, and its marks are the means around their 10% and 90% points. Its count includes its share of the bonds, so a formally empty shell has one too.", "Energies are from the Fermi level, and states are counted down to −12 eV. A shell may have gaps between its marks, so its centre is a mean and needn't be a level. Weight in a distant band can pull a mark far out, and the centre too.", "Densities of states are of both spins, and are converged to about 5%, except beside narrow peaks and in dips. Those at the Fermi level are averaged over about 0.1 eV, so beside a steep edge they take in its tail.", "The rest of the states lies in shells that aren't named, such as most elements' outer s, or in no orbital, as between the atoms. Most metals' empty p shells aren't projected on, so their neighbours' counts and shares take in part of that weight.", "The empty d shell of Ca is projected on for the shares, and not for the counts.", "The d shell of Ca is wide enough to take in part of the neighbours' states, so its weight at the Fermi level can be too high.", "The remaining notes are on the crystal's structure and ground state.", "A real form can lie above another if it is made at high pressure or temperature. DFT can also misrank two forms, as r²SCAN puts rutile above anatase, and hcp Co above bcc."], "structure": {"cell": {"a": 3.504}, "sites": [["Ca", "1a", 0, 0, 0], ["Pd", "1b", 0.5, 0.5, 0.5]], "relaxed_in": "r²SCAN", "starting_structure": "a calculated one from the Materials Project"}, "values": {"filled_shells": {"Pd 4d": {"electrons_per_atom": 9.7, "centre_eV": -2.66, "lower_mark_eV": -3.3, "upper_mark_eV": -2.0}}, "states_at_the_fermi_level_per_eV_per_atom": 0.33, "mean_states_per_eV_per_atom_in_ranges_from_the_fermi_level": {"−1.5 to 0 eV": 0.36, "−0.3 to 0 eV": 0.4, "0 to 0.3 eV": 0.3, "0 to 1.5 eV": 0.45}, "shares_at_the_fermi_level_percent": {"Ca 3d": 40, "Pd 4d": 21, "the rest": 39}, "states_at_the_fermi_level_per_eV_per_atom_of_its_element": {"Ca 3d": 0.26, "Pd 4d": 0.14}}, "ground_state": {"method": "r²SCAN", "program": "our DFT code", "energy_above_hull_meV_per_atom": 11, "magnetic_order": "none"}, "notes_on_the_results": {"notes": ["Within 1.5 eV of the Fermi level the density of states, per eV and atom and averaged over about 0.1 eV, is highest (0.62) at +1.35 eV. Within 1.5 eV of the Fermi level it is lowest (0.22) at +0.40 eV.", "The remaining notes are on the crystal's structure and ground state.", "The crystal lies 11 meV per atom above another structure of this formula, one built by analogy with a form of EuPd, in space group Cmcm."]}, "run_times": {"this_property": ["Our DFT code, r²SCAN single point with density of states, 2 runs (2 atoms, 10×10×10 k-mesh, 19×19×19 k-mesh for the density of states): 5 s each on 4 vCPUs (AMD EPYC).", "Of these, the runs added for the analysis of the shells used 20 vCPU-seconds.", "Of these, the runs added for the analysis of the Fermi level used 20 vCPU-seconds."]}}